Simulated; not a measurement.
{"formula": "CuAuGa", "space_group": "Ama2", "property": "plasma frequency and Fermi velocity", "method": {"name": "r²SCAN", "program": "The DFT code and BoltzTraP2 26.3.1", "known_error": "In our tests on 28 metals, its plasma frequencies missed the measured ones by 13% in the median and were mostly too high, most of all in the magnets Fe and FeSn, at 1.7 and 2.6 times the measured."}, "notes": ["BoltzTraP2 interpolated the bands from 372 irreducible k-points. The sums over the Fermi surface are at 300 K, without spin–orbit coupling. The plasma frequency is Drude's, unscreened. All electrons are taken to have one mean free path λ, which isn't calculated. Correlations that make electrons heavier are left out."], "structure": {"cell": {"a": 4.546, "b": 4.759, "c": 8.203}, "sites": [["Cu", "4b", 0.25, 0.1849, 0], ["Au", "4b", 0.25, 0.2034, 0.3286], ["Ga", "4b", 0.25, 0.1938, 0.6536]], "relaxed_in": "r²SCAN", "starting_structure": "a calculated one from the Alexandria database"}, "values": {"plasma_frequency_eV": 7.28, "rms_fermi_velocity_1e5_m_per_s": 10.5, "resistivity_times_mean_free_path_1e-16_ohm_m2": 10.1, "lowest_plasma_frequency_eV": 7.01, "highest_plasma_frequency_eV": 7.76, "resistivity_times_mean_free_path_along_best_axis_1e-16_ohm_m2": 8.97, "resistivity_times_mean_free_path_along_worst_axis_1e-16_ohm_m2": 10.8}, "ground_state": {"method": "r²SCAN", "program": "dft", "energy_above_hull_meV_per_atom": 52, "magnetic_order": "none"}, "notes_on_the_results": {"notes": ["The plasma frequency is 7.76 eV along a, 7.05 along b and 7.01 along c, with a root mean square of 7.28. On their own k-mesh, these sums have 0.27 states per eV and atom at the Fermi level.", "The resistivity times λ is 8.97 × 10⁻¹⁶ Ω m² along a, 10.8 along b and 10.8 along c, with a harmonic mean of 10.1."]}, "run_times": {"this_property": ["r²SCAN single point with band energies, 2 runs (6 atoms, 480 k-points): 26 s (bands at 155 k-points) and 63 s (bands at 320 k-points) on 4 vCPUs (Intel Xeon).", "r²SCAN single point with band energies (6 atoms, 480 k-points, bands at 372 k-points): 10 s on 16 vCPUs (Intel Xeon).", "BoltzTraP2, band interpolation and Boltzmann transport, 2 runs (6 atoms, 4 bands): 10 s (155 irreducible k-points) and 17 s (372 irreducible k-points) on 4 vCPUs (Intel Xeon).", "Together these used 10 vCPU-minutes."]}}